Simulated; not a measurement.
{"subject": "A step of wet etching: the In–N bond of InCl₂(H₂O)–NH₂, attacked in water by HBr, with 3 further water molecules", "context": "The cluster is a free molecule that stands for one site of InN, with no lattice to hold it. A metal starts with at most four neighbours here, fewer than it has in many solids, and so may react far more easily than its film. Its levels include its uptake of water, which is taken to be fast, so they aren't like for like with a nonmetal's. It can take up only the case's own few waters, which it shares with any second metal, so it may still have too few. The etchant is met in hydrobromic acid. Clusters and etchants are crossed systematically, so this needn't be a workable etch, and one step's rate isn't a film's etch rate.", "cluster_smiles": "[OH2]->[In:1]([Cl])([Cl])[NH2:2]", "etchant_smiles": "[BrH:3]", "numbered_atoms": "1 is the centre, 2 leaves it, and 3 or an atom like it attacks. Protons on N, O, S and halogens are free to move, so the names are of the starting forms.", "total_charge": 0, "method": {"search": "A learned potential (OrbMol-v2), with a correction for the solvent that we fitted to DFT, searched at random for the complexes, intermediates and saddles, with protons passing directly or by way of the other molecules. It kept only paths on which the named etchant breaks the named bond, though a water may bind the centre too, and which leave the cluster's other bonds whole. So an attack by another of the molecules, on another bond or on a capping group may be faster. Most of that search ran on a quicker network that we taught to copy the potential, which then refined the lowest. A second search tried more of the waters on each metal, and other ways of sharing them and their protons, at the minima and saddles of the likelier paths, and a third did so again at those that then seemed to decide the barrier. DFT converged those that seemed clearly lower, and ωB97M-V chose among them. B3LYP-D4 binds each of a metal's ligands about 10 kJ/mol more weakly than ωB97M-V. That, and its liking for H₃O⁺, were then allowed for in choosing those forms, the paths and the side wells. All structures are closed shells, so no path by way of radicals, or of the solid's own electrons and holes, was searched.", "structures_and_vibrations": "B3LYP-D4 in PySCF, in a C-PCM continuum of water with SMD's radii (but at least 2 Å for metals), then converged the lowest candidates, followed each saddle downhill to both its ends by relaxations in short steps, and gave the vibrations, by differences of its forces. Its basis is def2-SVP on H to F, and def2-TZVP on heavier atoms without the main groups' f functions, with diffuse functions on N, chalcogens and halogens. Every structure, vibration and energy here is from DFT or beyond. ", "energies": "Final energies are single points by PySCF, in the def2-TZVPD basis with density fitting, in SMD's continuum of water at 25 °C, with SMD18's radii for Br and I and at least 2 Å for each metal. Elements past Kr have def2's scalar-relativistic core potentials, and there is no other relativity, no spin–orbit coupling and no counterpoise correction. The second continuum is C-PCM, with 1.2 times the van der Waals radii (1.32 Å for H, and at least 2.4 Å for metals) and no surface tensions. The values in a vacuum are on the same structures. There most ions with two or more negative charges don't bind their last electrons, which only the basis holds in. CCSD(T) is a composite estimate of its basis limit in a vacuum, with ωB97M-V's solvation energy added: Hartree–Fock in quadruple zeta, MP2's correlation extrapolated from triple and quadruple zeta (both by PySCF), and Psi4's DLPNO-CCSD(T) less its local MP2 in triple zeta, with its normal cut-offs, but for a tight one on pairs and looser ones on triples. The bases are jun-cc-pV(n+d)Z for H, B to F and Al to Cl, cc-pwCVnZ for the d block, and aug-cc-pwCVnZ less its highest diffuse shell for the heavier p block, with core potentials from Cu on. The d block's outer cores and the heavier p block's d shells are correlated, and other cores are frozen. On 14 small reactions of ours, the local approximation was 0.014 eV (0.6% of their mean size) from canonical CCSD(T) on average, and at most 0.04 eV (3%), and bound every complex a little too weakly.", "charges_and_bond_orders": "Charges, Wiberg's bond orders (both in intrinsic atomic orbitals) and frontier levels are ωB97M-V's in SMD. Atoms are numbered by their lines in that point's own structure, and angles are in degrees.", "free_energies": "A free energy adds to each method's energy the zero-point and thermal terms of a rigid rotor and harmonic oscillator, with Grimme's free-rotor entropy for soft modes, at 1 mol/L. Each state is the lowest arrangement that was found for it, with no symmetry number or entropy of conformers, so values are for one bond. Changes of conformer and of hydrogen bonds, the moves of protons away from an intermediate's centre or within the reactants' and products' complexes, and a metal's uptake of water are all taken to be fast.", "barriers_and_rates": "The barrier is the largest rise in free energy along the path, from the separate reactants, their complex, or any intermediate that is reached before that rise's top. B3LYP-D4, with estimated thermal terms, judges which minima off the path are so reached. But where such a minimum seemed deep enough to raise the barrier, and its way in lay within about 30 kJ/mol of that top, ωB97M-V at 25 °C settles it for all methods. Every method's barrier is along the path that is lowest by ωB97M-V, which needn't be its own lowest. Rates are Eyring's, with no tunnelling or recrossing. The continuum is that of pure water at 25 °C at every temperature, which is a rough stand-in for a hot or concentrated bath, and its own entropy is counted in the energy. Bringing molecules together costs a gas's entropy here, so a barrier from the separate reactants probably grows too fast with temperature, by roughly 15 kJ/mol in 100 K, and these rates give no reliable activation energy."}, "known_errors": "These calculations missed their check against measurements, in every method. On 31 measured rates of molecules in water, ωB97M-V's barriers are 13 kJ/mol (17%) off on average, which is over a hundredfold in rate. It orders 49 of 53 clearly different pairs of molecules' rates rightly, but its differences are about as far off as the measured ones are large. Against 19 etch rates of Si, Ge and their compounds, each taken as one site's barrier, it's 27 kJ/mol (30%) off, and orders only 16 of 21 clear pairs rightly, so it doesn't predict selectivities. Its 22 activation energies are 30 kJ/mol (51%) too low on average. No molecule tested an oxidation, fluoride's attack on Si, or any bond of Si or Ge but Si–O, and nothing tested HfO₂, ZrO₂, a low-k film or any III–V compound but AlN. For metals, ωB97M-V's barriers are 15 kJ/mol (29%) too low on average for eight exchanges on dissolved Al and Ga. Against nine etch rates of metals' oxides they are 44 (54%) too low, and order only 8 of 14 clear pairs rightly. In our own tests, three new searches in place of the one, with an earlier and less thorough way of following them up, moved 102 barriers by 4 kJ/mol (6%) on average, 13 of them by over 10, and by at most 26. Converging and vibrating the structures again in a triple-zeta basis on every atom moved 21 smaller cases' barriers by 1.2 kJ/mol (1.4%) on average, and by at most 4. The forces leave out the grid's response. Adding it, on a finer grid, moved 34 structures' free energies by 0.3 kJ/mol on average (0.4% of a typical barrier), and by at most 3.", "separate_reactants": {"about": "The zero of every level is the cluster alone at 1 mol/L, and the etchant together with its waters at 1 mol/L, each in the continuum. That leaves out the coming together of Br⁻ and H₃O⁺ from a dilute bath, whose free energy is +25 kJ/mol by ωB97M-V at 1 mol/L, from three waters round each. The cluster's form has NH₃(In) and OH(In) in place of the named form's NH₂(In) and OH₂(In), since none was found that is clearly lower by ωB97M-V. Its metal has taken up no more water there, so the other levels include any that it then binds.", "cluster": {"centre": "In2", "centre's_charge": 1.39, "centre's_neighbours": [{"atoms": "In2–N1", "group": "NH₃, which leaves", "length_ang": 2.212, "bond_order": 0.4, "charge": -0.82, "hydrogen_bonds_accepted": 0}, {"atoms": "In2–O3", "group": "OH", "length_ang": 2.044, "bond_order": 0.6, "charge": -0.99, "hydrogen_bonds_accepted": 0, "angle_from_the_leaving_atom": 104}, {"atoms": "In2–Cl4", "group": "Cl", "length_ang": 2.409, "bond_order": 0.71, "charge": -0.52, "hydrogen_bonds_accepted": 0, "angle_from_the_leaving_atom": 106}, {"atoms": "In2–Cl5", "group": "Cl", "length_ang": 2.409, "bond_order": 0.71, "charge": -0.53, "hydrogen_bonds_accepted": 0, "angle_from_the_leaving_atom": 106}], "highest_filled_eV": -10.708, "lowest_empty_eV": 0.014}, "etchant_with_its_waters": {"molecules": "Br⁻ + H₃O⁺ + 2 H₂O", "highest_filled_eV": -9.061}}, "mechanism": "binding first: the metal takes a new group, beside its waters or in place of one, and the bond breaks afterwards", "lowest_path_found": [{"point": "the reactants' complex", "molecules": "InH₉NO₃Cl₂⁺ + Br⁻ + H₂O", "free_energy_at_25_C_kJ_per_mol": {"ωB97M-V": -58.7, "PBE0-D3(BJ)": -44.2, "r²SCAN-D4": -54.3, "LC-ωPBE-D3(BJ)": -51.2, "ωB97M-V in C-PCM": -71.1}, "energy_without_thermal_terms_by_ωB97M-V_kJ_per_mol": -122.7, "centre": "In2", "centre's_charge": 1.34, "centre's_neighbours": [{"atoms": "In2–N5", "group": "NH₃, which leaves", "length_ang": 2.251, "bond_order": 0.36, "charge": -0.81, "hydrogen_bonds_accepted": 0}, {"atoms": "In2–O1", "group": "OH₂", "length_ang": 2.286, "bond_order": 0.27, "charge": -0.72, "hydrogen_bonds_accepted": 0, "angle_from_the_leaving_atom": 169}, {"atoms": "In2–Cl3", "group": "Cl", "length_ang": 2.466, "bond_order": 0.65, "charge": -0.56, "hydrogen_bonds_accepted": 0, "angle_from_the_leaving_atom": 96}, {"atoms": "In2–Cl4", "group": "Cl", "length_ang": 2.457, "bond_order": 0.66, "charge": -0.56, "hydrogen_bonds_accepted": 0, "angle_from_the_leaving_atom": 96}, {"atoms": "In2–O7", "group": "OH₂", "length_ang": 2.297, "bond_order": 0.26, "charge": -0.72, "hydrogen_bonds_accepted": 0, "angle_from_the_leaving_atom": 85}, {"atoms": "In2–O9", "group": "OH₂", "length_ang": 2.267, "bond_order": 0.28, "charge": -0.74, "hydrogen_bonds_accepted": 0, "angle_from_the_leaving_atom": 87}]}, {"point": "saddle 1", "what": "Between the two ends of its descents, In2–Br6 forms.", "unstable_mode_per_cm": "26i", "that_mode_mostly_changes": ["In2–Br6"], "free_energy_at_25_C_kJ_per_mol": {"ωB97M-V": -32.3, "PBE0-D3(BJ)": -22.8, "r²SCAN-D4": -26.9, "LC-ωPBE-D3(BJ)": -25.7, "ωB97M-V in C-PCM": -44.2}, "energy_without_thermal_terms_by_ωB97M-V_kJ_per_mol": -99.8, "centre": "In2", "centre's_charge": 1.3, "centre's_neighbours": [{"atoms": "In2–N5", "group": "NH₃, which leaves", "length_ang": 2.237, "bond_order": 0.38, "charge": -0.81, "hydrogen_bonds_accepted": 0}, {"atoms": "In2–O1", "group": "OH₂", "length_ang": 2.255, "bond_order": 0.29, "charge": -0.74, "hydrogen_bonds_accepted": 0, "angle_from_the_leaving_atom": 81}, {"atoms": "In2–Cl3", "group": "Cl", "length_ang": 2.407, "bond_order": 0.72, "charge": -0.52, "hydrogen_bonds_accepted": 0, "angle_from_the_leaving_atom": 105}, {"atoms": "In2–Cl4", "group": "Cl", "length_ang": 2.437, "bond_order": 0.69, "charge": -0.54, "hydrogen_bonds_accepted": 0, "angle_from_the_leaving_atom": 92}, {"atoms": "In2–Br6", "group": "Br", "length_ang": 3.814, "bond_order": 0.11, "charge": -0.76, "hydrogen_bonds_accepted": 3, "angle_from_the_leaving_atom": 66}, {"atoms": "In2–O7", "group": "OH₂", "length_ang": 2.225, "bond_order": 0.33, "charge": -0.74, "hydrogen_bonds_accepted": 0, "angle_from_the_leaving_atom": 153}]}, {"point": "intermediate 1", "what": "an intermediate with the bond whole, and a new group other than water on the metal", "molecules": "InH₇NO₂BrCl₂ + 2 H₂O", "free_energy_at_25_C_kJ_per_mol": {"ωB97M-V": -66.9, "PBE0-D3(BJ)": -53.6, "r²SCAN-D4": -60.7, "LC-ωPBE-D3(BJ)": -58.0, "ωB97M-V in C-PCM": -84.1}, "energy_without_thermal_terms_by_ωB97M-V_kJ_per_mol": -129.6, "centre": "In2", "centre's_charge": 1.17, "centre's_neighbours": [{"atoms": "In2–N5", "group": "NH₃, which leaves", "length_ang": 2.269, "bond_order": 0.33, "charge": -0.81, "hydrogen_bonds_accepted": 0}, {"atoms": "In2–O1", "group": "OH₂", "length_ang": 2.331, "bond_order": 0.24, "charge": -0.74, "hydrogen_bonds_accepted": 0, "angle_from_the_leaving_atom": 81}, {"atoms": "In2–Cl3", "group": "Cl", "length_ang": 2.49, "bond_order": 0.61, "charge": -0.58, "hydrogen_bonds_accepted": 0, "angle_from_the_leaving_atom": 91}, {"atoms": "In2–Cl4", "group": "Cl", "length_ang": 2.513, "bond_order": 0.58, "charge": -0.55, "hydrogen_bonds_accepted": 1, "angle_from_the_leaving_atom": 166}, {"atoms": "In2–Br6", "group": "Br", "length_ang": 2.638, "bond_order": 0.67, "charge": -0.54, "hydrogen_bonds_accepted": 0, "angle_from_the_leaving_atom": 92}, {"atoms": "In2–O7", "group": "OH₂", "length_ang": 2.331, "bond_order": 0.24, "charge": -0.74, "hydrogen_bonds_accepted": 0, "angle_from_the_leaving_atom": 81}], "imaginary_modes_counted_as_real_per_cm": ["14i"]}, {"point": "saddle 2", "what": "Between the two ends of its descents, In2–N5 breaks.", "unstable_mode_per_cm": "143i", "that_mode_mostly_changes": ["In2–N5"], "free_energy_at_25_C_kJ_per_mol": {"ωB97M-V": -15.5, "PBE0-D3(BJ)": -3.6, "r²SCAN-D4": -9.8, "LC-ωPBE-D3(BJ)": -5.7, "ωB97M-V in C-PCM": -31.1}, "energy_without_thermal_terms_by_ωB97M-V_kJ_per_mol": -75.9, "centre": "In2", "centre's_charge": 1.14, "centre's_neighbours": [{"atoms": "In2–N5", "group": "NH₃, which leaves", "length_ang": 3.024, "bond_order": 0.09, "charge": -0.84, "hydrogen_bonds_accepted": 1}, {"atoms": "In2–O1", "group": "OH₂", "length_ang": 2.207, "bond_order": 0.31, "charge": -0.75, "hydrogen_bonds_accepted": 0, "angle_from_the_leaving_atom": 62}, {"atoms": "In2–Cl3", "group": "Cl", "length_ang": 2.449, "bond_order": 0.66, "charge": -0.54, "hydrogen_bonds_accepted": 0, "angle_from_the_leaving_atom": 80}, {"atoms": "In2–Cl4", "group": "Cl", "length_ang": 2.464, "bond_order": 0.65, "charge": -0.55, "hydrogen_bonds_accepted": 0, "angle_from_the_leaving_atom": 86}, {"atoms": "In2–Br6", "group": "Br", "length_ang": 2.578, "bond_order": 0.74, "charge": -0.48, "hydrogen_bonds_accepted": 0, "angle_from_the_leaving_atom": 164}, {"atoms": "In2–O7", "group": "OH₂", "length_ang": 2.313, "bond_order": 0.25, "charge": -0.74, "hydrogen_bonds_accepted": 0, "angle_from_the_leaving_atom": 77}]}, {"point": "the products' complex", "molecules": "InH₃O₂BrCl₂⁻ + NH₄⁺ + 2 H₂O", "free_energy_at_25_C_kJ_per_mol": {"ωB97M-V": -46.5, "PBE0-D3(BJ)": -40.5, "r²SCAN-D4": -46.3, "LC-ωPBE-D3(BJ)": -40.7, "ωB97M-V in C-PCM": -63.5}, "energy_without_thermal_terms_by_ωB97M-V_kJ_per_mol": -109.2, "centre": "In2", "centre's_charge": 1.16, "centre's_neighbours": [{"atoms": "In2–N5", "group": "NH₄, which leaves", "length_ang": 3.911, "bond_order": 0, "charge": -0.62, "hydrogen_bonds_accepted": 0}, {"atoms": "In2–O1", "group": "OH₂", "length_ang": 2.339, "bond_order": 0.24, "charge": -0.76, "hydrogen_bonds_accepted": 0}, {"atoms": "In2–Cl3", "group": "Cl", "length_ang": 2.439, "bond_order": 0.67, "charge": -0.54, "hydrogen_bonds_accepted": 0}, {"atoms": "In2–Cl4", "group": "Cl", "length_ang": 2.449, "bond_order": 0.66, "charge": -0.54, "hydrogen_bonds_accepted": 0}, {"atoms": "In2–Br6", "group": "Br", "length_ang": 2.661, "bond_order": 0.65, "charge": -0.55, "hydrogen_bonds_accepted": 0}, {"atoms": "In2–O7", "group": "OH", "length_ang": 2.105, "bond_order": 0.46, "charge": -0.9, "hydrogen_bonds_accepted": 2}], "imaginary_modes_counted_as_real_per_cm": ["16i"]}], "barrier": {"at_25_C_kJ_per_mol": {"ωB97M-V": 51.4, "PBE0-D3(BJ)": 49.9, "r²SCAN-D4": 51.0, "LC-ωPBE-D3(BJ)": 52.3, "ωB97M-V in C-PCM": 53.0}, "range_over_the_methods_kJ_per_mol": 3.1, "that_range_as_percent_of_ωB97M-V's_barrier": 6, "by_ωB97M-V_it_runs": "from intermediate 1 to saddle 2", "its_parts_by_ωB97M-V_kJ_per_mol": {"energy_in_a_vacuum": 39.1, "the_continuum": 14.6, "zero_point_energy": -4.6, "thermal_enthalpy": -0.9, "minus_T_times_entropy": 3.3}, "the_same_rise_by_the_structures'_B3LYP-D4_kJ_per_mol": 52.6}, "rates": [{"celsius": 25, "barrier_by_ωB97M-V_kJ_per_mol": 51.4, "log10_of_the_rate_per_second_with_1_mol_per_L_of_etchant_with_its_parts_together": {"ωB97M-V": 3.8, "PBE0-D3(BJ)": 4.0, "r²SCAN-D4": 3.9, "LC-ωPBE-D3(BJ)": 3.6, "ωB97M-V in C-PCM": 3.5}}, {"celsius": 80, "barrier_by_ωB97M-V_kJ_per_mol": 52.1, "log10_of_the_rate_per_second_with_1_mol_per_L_of_etchant_with_its_parts_together": {"ωB97M-V": 5.2, "PBE0-D3(BJ)": 5.4, "r²SCAN-D4": 5.2, "LC-ωPBE-D3(BJ)": 5.0, "ωB97M-V in C-PCM": 4.9}}], "net_reaction": {"about": "That bond's reaction with the neutral reagent, between separate molecules in the continuum with no explicit water, each at 1 mol/L but for water, which is pure. The form of [NH2][In](<-[OH2])([Cl])[Cl] that is used has NH₃(In) and OH(In) in place of the named form's NH₂(In) and OH₂(In), since none was found that is clearly lower by ωB97M-V. Against eight measured equilibria, ωB97M-V's net reactions are 28 kJ/mol (109%) too favourable for the four in which HF replaces a borate's OH, and 6 (47%) off on average for the rest.", "smiles": "Br + [NH2][In](<-[OH2])([Cl])[Cl] >> N + [OH2]->[In]([Cl])([Cl])[Br]", "free_energy_at_25_C_kJ_per_mol": {"ωB97M-V": -51.7, "PBE0-D3(BJ)": -53.5, "r²SCAN-D4": -49.9, "LC-ωPBE-D3(BJ)": -44.8, "CCSD(T)": -51.7, "ωB97M-V in C-PCM": -46.3}, "energy_without_thermal_terms_by_ωB97M-V_kJ_per_mol": -59.6}, "starts_in_the_search": 11241, "doubts": ["Some of these results are doubtful; see the notes after them."], "series": ["InCl₂(H₂O) bound to an element of group V, in which what changes is the group that leaves", "InCl₂(H₂O)–NH₂ with each etchant"], "structures_ang": {"the separate cluster": ["N 1.409 0.101 0.429", "In -0.734 -0.226 -0.012", "O -1.069 0.912 -1.676", "Cl -1.932 0.441 1.968", "Cl -0.976 -2.603 -0.320", "H 1.717 -0.446 1.240", "H 1.602 1.088 0.631", "H 1.998 -0.170 -0.366", "H -2.014 0.902 -1.893"], "the reactants' complex": ["O 0.016 -1.898 1.098", "In -0.429 0.340 1.226", "Cl -2.661 -0.109 2.172", "Cl 0.934 0.513 3.264", "N -0.720 2.555 0.951", "Br 2.769 -2.339 -0.610", "O 1.480 0.621 -0.020", "O 0.171 -1.410 -2.493", "O -1.290 0.084 -0.856", "H 0.867 -2.111 0.635", "H -2.181 -0.302 -0.862", "H 0.979 -1.722 -2.027", "H -1.312 2.759 0.140", "H 0.171 3.039 0.809", "H 1.976 -0.221 -0.183", "H 1.296 0.980 -0.905", "H -0.667 -2.384 0.604", "H 0.503 -0.889 -3.242", "H -0.735 -0.484 -1.473", "H -1.168 2.977 1.770"], "saddle 1": ["O -1.272 0.466 0.687", "In 0.688 -0.592 1.042", "Cl 1.382 0.466 3.089", "Cl 2.344 -2.172 0.206", "N -0.693 -2.233 1.677", "Br -1.783 -1.676 -1.653", "O 1.464 0.902 -0.413", "O 0.865 -0.052 -2.808", "O -0.352 2.931 -0.007", "H -1.678 0.019 -0.097", "H -0.714 3.432 -0.755", "H 1.528 -0.677 -3.143", "H -0.195 -3.023 2.098", "H -1.393 -1.908 2.351", "H 0.951 1.743 -0.336", "H 1.302 0.572 -1.349", "H -1.113 1.409 0.427", "H 0.088 -0.610 -2.569", "H -0.222 3.581 0.703", "H -1.196 -2.579 0.849"], "intermediate 1": ["O -1.145 -0.072 1.037", "In -0.358 1.547 -0.443", "Cl 0.463 2.879 -2.380", "Cl 1.709 1.751 0.971", "N -2.158 0.837 -1.627", "Br -1.802 3.352 0.827", "O 0.599 -0.317 -1.463", "O 2.621 -1.239 1.812", "O 0.458 -2.157 0.496", "H -0.643 -0.924 0.946", "H 1.273 -1.995 1.039", "H 2.394 -0.305 1.619", "H -1.903 0.092 -2.282", "H -2.569 1.598 -2.175", "H 0.613 -1.103 -0.857", "H 1.519 -0.178 -1.740", "H -1.070 0.181 1.972", "H 2.595 -1.305 2.780", "H 0.297 -3.113 0.484", "H -2.892 0.469 -1.015"], "saddle 2": ["O 0.147 1.282 0.924", "In -0.102 1.143 -1.264", "Cl -1.775 0.635 -2.980", "Cl -0.348 3.593 -1.343", "N -2.606 1.164 0.431", "Br 2.288 0.774 -2.158", "O -0.386 -1.088 -0.723", "O 1.490 -0.645 2.123", "O 1.977 -2.230 -0.082", "H 2.667 -1.946 -0.705", "H 1.790 -1.250 1.407", "H 2.302 -0.294 2.522", "H -2.976 1.282 1.379", "H -2.991 0.284 0.080", "H 0.456 -1.568 -0.505", "H -0.789 -1.575 -1.461", "H 0.637 0.528 1.378", "H -0.817 1.195 1.126", "H 2.059 -3.195 -0.021", "H -3.021 1.912 -0.129"], "the products' complex": ["O -0.320 0.841 -1.416", "In -1.897 0.823 0.311", "Cl -3.585 1.150 -1.419", "Cl -0.779 2.872 1.049", "N 1.518 -0.855 1.217", "Br -3.520 0.561 2.403", "O -1.111 -1.110 0.593", "O 2.085 1.536 -0.278", "O -0.274 -1.880 -1.821", "H 0.576 1.088 -1.083", "H -0.988 -2.211 -2.386", "H 2.884 1.708 -0.801", "H 1.678 -0.747 2.223", "H 2.051 -1.663 0.880", "H 0.480 -0.998 1.024", "H -1.637 -1.603 1.241", "H -0.233 -0.086 -1.749", "H 1.906 2.359 0.206", "H -0.673 -1.788 -0.914", "H 1.837 0.001 0.721"]}, "notes_on_the_results": {"doubts": ["For saddle 1: the surface is so flat that the vibrations don't confirm it as a saddle."]}, "run_times": ["search by a learned potential (OrbMol-v2) plus a model of solvation, 8 runs (9 to 20 atoms): 28 to 949 s each on 16 vCPUs (AMD EPYC, Intel Xeon).", "convergence of saddles, with the descents to their ends, by B3LYP-D4 in C-PCM water, in PySCF, 2 runs (20 atoms): 505 to 539 s each on 8 vCPUs (AMD EPYC, Intel Xeon).", "relaxation of the lowest candidates by B3LYP-D4 in C-PCM water, in PySCF, 4 runs (20 atoms): 285 to 395 s each on 8 vCPUs (AMD EPYC).", "vibrations by B3LYP-D4 in C-PCM water, in PySCF, 5 runs (20 atoms): 473 to 600 s each on 16 vCPUs (AMD EPYC).", "def2-TZVPD single points in PySCF, in four functionals in SMD water, and in ωB97M-V also in C-PCM and a vacuum, 11 runs (2 to 20 atoms): 14 to 711 s each on 4 vCPUs (AMD EPYC, Intel Xeon).", "search by a learned potential (OrbMol-v2) plus a model of solvation, 4 runs (2 to 9 atoms): 14 to 190 s each on 4 vCPUs (AMD EPYC).", "relaxation of the lowest candidates by B3LYP-D4 in C-PCM water, in PySCF, 5 runs (2 to 11 atoms): 16 to 151 s each on 4 vCPUs (AMD EPYC, Intel Xeon).", "vibrations by B3LYP-D4 in C-PCM water, in PySCF, 5 runs (2 to 11 atoms): 7 to 268 s each on 4 vCPUs (AMD EPYC, Intel Xeon)."]}